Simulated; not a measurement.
{"material": "amorphous SiO₂/largely crystalline HfO₂ with an oxide layer of 50% Po and 50% Ti", "family": "dipole layers between amorphous silica and largely crystalline hafnia", "design": {"dopant": "Po", "codopant": "Ti", "share": 50}, "added_cations_1e14_per_cm2": {"Po": 3.63, "Ti": 3.63}, "method": "Learned potentials made this structure. NEP89 quenched the two films, and PET-MAD relaxed them, and then, with every mass set to 25 u, melted the middle of the stack at 5000 K, held it at 3200 K for 4.5 ps, cooled it to 1400 K in 9 ps and then to 100 K, and relaxed it. r²SCAN at 500 eV (PAW, Γ point, dipole correction) then relaxed it for up to 12 steps, towards 0.12 eV/Å. Atoms tagged 0 stayed where the potentials put them, and those tagged 2 moved as one body. The undoped stacks' and crystalline oxides' values were calculated beforehand in the DFT code, with the same PAW files. A threshold shift is the vacuum step of a blank, which is the same stack with a layer of HfO₂, less this stack's.", "check_against_measurements": "This method missed its check: for six elements, differences between mean shifts were 0.32 V off, where 0.25 was allowed and predicting no change gives 0.44. That supports a large change's direction, and not its size. The other quantities are unchecked. No measured shift was compared for Po. Measured with Ti alone, in other stacks: about +0.25 V for 1 nm of its oxide (Maeng et al., Applied Physics Letters 96, 082905, 2010).", "limits": "There is no silicon channel, gate metal or fixed charge, and the layer was put at the interface by hand. The potentials have no explicit long-range electrostatics. PET-MAD's energies favour large dipoles more than r²SCAN's do, so it probably exaggerates differences between layers. The slab's free faces can set its gap. The melt's height is fixed by an assumed volume for each oxide, which the added thickness mostly repeats.", "note": "This is one small glass. Its step scatters from glass to glass by 0.6 to 1.2 V, depending on the layer, so only the mean of many is a prediction. A state's shares are as the DFT code divides it among the atoms, and another division would give other shares.", "zero_of_the_shifts": "The blank only adds HfO₂ to HfO₂, which should shift nothing, yet its vacuum step lies 0.26 ± 0.05 V from that of the stack with no layer, for an unknown cause. So the zero of these shifts is unsure by about that much, and those from the blank were mostly more negative than the measured ones.", "threshold_shift_of_all_cells_V": {"mean": -0.823, "standard_error": 0.069, "cells": 125, "mean_from_the_stack_with_no_layer": -0.55}, "r2SCAN": {"vacuum_step_hafnia_less_silica_eV": 0.556, "slab_gap_eV": 1.773, "highest_filled_state_shares": {"O": 0.96, "Si": 0.0, "Hf": 0.04, "Po": 0.0, "Ti": 0.0}, "lowest_empty_state_shares": {"O": 0.4, "Si": 0.01, "Hf": 0.02, "Po": 0.31, "Ti": 0.26}, "threshold_shift_V": -2.381, "largest_force_left_eV_per_angstrom": 0.077, "dopants": {"Po": {"effective_coordination_number": 3.79, "oxygen_bond_angstrom": 2.104, "share_of_its_oxygens_on_Si": 0.33, "share_of_its_oxygens_on_Hf": 0.67}, "Ti": {"effective_coordination_number": 4.29, "oxygen_bond_angstrom": 1.86, "share_of_its_oxygens_on_Si": 0.19, "share_of_its_oxygens_on_Hf": 0.75}}, "Si_O_Si_bridges": 44, "oxygens_on_one_Si": 8, "O_O_bonds": 0}, "structure_from_the_learned_potentials": {"cell_angstrom": [10.5, 10.5, 29.0], "elements": "O Si O O O O O O Si Si O O O Si O O O Si O O Si O O O Si Si O Si Si Si Si O O O O O O Si Si O Si O Si O O O O O Si Si O O O Si O O O Si O O Si O Si O O Si Si O O O O O Hf O O O Hf O O O O O O O O O Hf O Hf O O O O O O O Hf O O O O O Hf O Hf O O O Hf O Hf Hf Hf O O O Hf O Hf Hf O O O Hf Hf O Hf O Hf O O Hf O O O Hf O Hf Hf Hf O Hf O O O O Po Po O O O O O O Ti Ti O Ti O O O O Po O O Po Ti O", "tags": "110000110001111101010001101100011000100010010101110001001001010101101000212111222211222212122122111221111212222212121111211221222122111112122111111111111111111111111111", "positions_angstrom": [[1.234, 4.366, 11.118], [0.816, 1.048, 9.132], [7.84, 9.416, 5.561], [8.157, 5.403, 7.35], [1.144, 0.239, 5.808], [3.814, 4.537, 5.548], [6.472, 9.001, 10.508], [6.416, 0.91, 9.725], [5.002, 1.686, 6.083], [2.759, 5.348, 6.511], [5.724, 2.92, 5.337], [5.4, 2.497, 12.539], [4.167, 9.771, 9.397], [2.892, 9.518, 10.366], [9.403, 4.189, 12.292], [6.604, 5.884, 12.039], [7.448, 3.324, 8.858], [10.212, 4.948, 11.091], [1.737, 1.59, 7.93], [3.442, 9.752, 11.868], [8.158, 5.497, 5.722], [0.932, 2.723, 5.61], [3.029, 6.828, 5.929], [9.368, 4.854, 9.723], [0.601, 7.926, 11.088], [9.995, 9.21, 8.613], [9.999, 8.705, 10.156], [1.479, 2.792, 11.323], [6.322, 9.556, 6.127], [4.019, 7.942, 6.545], [8.679, 4.283, 8.4], [5.272, 5.893, 9.885], [2.073, 8.08, 10.379], [1.177, 5.092, 6.41], [6.14, 9.698, 7.745], [0.122, 8.522, 5.565], [7.766, 8.121, 13.224], [4.744, 5.787, 8.407], [5.435, 4.437, 5.792], [9.903, 0.354, 8.663], [5.106, 6.002, 11.484], [5.652, 0.36, 5.466], [0.051, 3.935, 6.187], [4.202, 4.709, 11.898], [9.838, 3.474, 7.582], [5.118, 3.142, 9.953], [8.956, 8.503, 7.601], [1.733, 0.092, 10.057], [1.512, 7.676, 13.935], [6.149, 2.353, 8.993], [4.578, 7.365, 7.981], [5.369, 8.294, 5.713], [9.338, 4.465, 5.234], [4.03, 8.652, 12.903], [8.583, 6.984, 5.322], [2.973, 9.179, 6.454], [0.448, 2.206, 10.197], [1.333, 9.26, 6.411], [5.412, 1.902, 7.628], [3.029, 2.418, 11.285], [9.041, 8.372, 5.979], [8.903, 1.062, 18.043], [1.845, 1.586, 6.31], [6.844, 1.344, 14.56], [5.596, 4.886, 7.354], [4.454, 3.184, 11.417], [5.803, 9.915, 9.324], [3.397, 1.702, 5.9], [0.786, 8.392, 12.635], [3.217, 5.222, 8.093], [0.969, 8.95, 7.968], [6.674, 5.241, 5.093], [6.467, 7.796, 23.481], [2.069, 10.205, 16.588], [10.424, 6.057, 23.854], [6.85, 7.514, 18.764], [8.792, 4.472, 15.806], [1.762, 6.08, 13.858], [2.366, 9.554, 23.901], [5.17, 9.545, 23.85], [2.684, 4.298, 22.077], [10.465, 4.309, 21.891], [2.966, 8.39, 14.078], [4.024, 2.606, 20.275], [2.366, 6.048, 23.895], [7.94, 0.799, 22.09], [6.466, 0.797, 23.477], [7.612, 9.55, 23.907], [7.972, 2.886, 18.641], [10.471, 0.8, 21.894], [4.7, 0.149, 17.83], [10.416, 2.561, 23.845], [2.69, 0.798, 22.086], [5.371, 9.308, 13.548], [5.221, 7.79, 21.892], [7.943, 7.803, 22.096], [3.096, 9.533, 18.254], [2.02, 4.614, 17.702], [1.988, 7.816, 17.548], [5.213, 4.295, 21.884], [2.36, 2.553, 23.896], [3.519, 6.017, 16.131], [5.106, 0.842, 19.78], [9.372, 9.492, 20.3], [3.191, 6.334, 18.377], [10.473, 7.814, 21.901], [9.432, 4.341, 17.964], [7.937, 4.304, 22.084], [3.804, 6.048, 22.368], [7.607, 2.55, 23.896], [9.055, 6.053, 22.38], [1.216, 4.302, 23.474], [6.228, 9.126, 17.913], [5.219, 0.792, 21.889], [6.693, 10.225, 19.432], [5.169, 6.041, 23.846], [8.191, 6.214, 18.549], [7.759, 2.808, 16.582], [0.081, 7.825, 19.739], [8.37, 0.914, 16.018], [5.165, 2.548, 23.843], [8.826, 10.352, 13.85], [9.669, 7.58, 17.922], [1.222, 7.803, 23.484], [1.217, 0.802, 23.479], [0.966, 9.685, 18.878], [3.806, 9.549, 22.373], [7.612, 6.046, 23.905], [9.05, 2.554, 22.371], [9.305, 6.261, 20.22], [10.422, 9.561, 23.865], [3.8, 2.549, 22.366], [1.552, 6.446, 19.641], [9.542, 2.48, 14.893], [7.409, 9.463, 16.205], [8.916, 8.576, 14.99], [7.189, 4.641, 19.482], [6.462, 4.298, 23.472], [10.193, 0.712, 19.645], [9.059, 9.554, 22.385], [2.691, 7.801, 22.089], [5.231, 4.21, 19.806], [9.146, 2.458, 20.227], [4.43, 8.029, 18.004], [3.679, 9.877, 20.155], [8.649, 6.503, 14.892], [0.699, 4.131, 19.278], [9.385, 2.181, 12.94], [9.852, 10.045, 16.149], [0.177, 4.956, 15.689], [4.363, 7.316, 12.045], [0.478, 8.067, 15.133], [4.815, 4.965, 17.947], [1.088, 2.145, 19.039], [6.099, 2.896, 14.202], [7.165, 6.223, 13.748], [7.414, 4.238, 14.171], [0.8, 9.061, 16.846], [0.915, 2.194, 12.754], [6.098, 2.428, 18.933], [7.226, 5.407, 16.793], [5.771, 6.452, 14.754], [2.118, 4.686, 15.42], [4.031, 5.823, 20.174], [4.958, 3.676, 15.394], [7.006, 9.86, 12.463], [5.366, 5.257, 16.228], [10.424, 6.5, 11.313]]}, "structure_after_r2SCAN": {"cell_angstrom": [10.5, 10.5, 29.0], "elements": "O Si O O O O O O Si Si O O O Si O O O Si O O Si O O O Si Si O Si Si Si Si O O O O O O Si Si O Si O Si O O O O O Si Si O O O Si O O O Si O O Si O Si O O Si Si O O O O O Hf O O O Hf O O O O O O O O O Hf O Hf O O O O O O O Hf O O O O O Hf O Hf O O O Hf O Hf Hf Hf O O O Hf O Hf Hf O O O Hf Hf O Hf O Hf O O Hf O O O Hf O Hf Hf Hf O Hf O O O O Po Po O O O O O O Ti Ti O Ti O O O O Po O O Po Ti O", "tags": "110000110001111101010001101100011000100010010101110001001001010101101000212111222211222212122122111221111212222212121111211221222122111112122111111111111111111111111111", "positions_angstrom": [[1.217, 4.387, 11.115], [0.813, 1.063, 9.139], [7.84, 9.416, 5.561], [8.157, 5.403, 7.35], [1.144, 0.239, 5.808], [3.814, 4.537, 5.548], [6.485, 9.033, 10.497], [6.388, 0.929, 9.723], [5.002, 1.686, 6.083], [2.759, 5.348, 6.511], [5.724, 2.92, 5.337], [5.43, 2.632, 12.557], [4.164, 9.765, 9.364], [2.9, 9.535, 10.354], [9.381, 4.254, 12.279], [6.608, 5.986, 12.006], [7.448, 3.324, 8.858], [10.202, 4.987, 11.093], [1.737, 1.59, 7.93], [3.464, 9.833, 11.833], [8.158, 5.497, 5.722], [0.932, 2.723, 5.61], [3.029, 6.828, 5.929], [9.378, 4.884, 9.702], [0.607, 7.961, 11.091], [9.995, 9.21, 8.613], [9.999, 8.724, 10.15], [1.464, 2.818, 11.355], [6.322, 9.556, 6.127], [4.019, 7.942, 6.545], [8.679, 4.283, 8.4], [5.263, 5.928, 9.881], [2.081, 8.101, 10.377], [1.177, 5.092, 6.41], [6.14, 9.698, 7.745], [0.122, 8.522, 5.565], [7.768, 8.285, 13.155], [4.744, 5.787, 8.407], [5.435, 4.437, 5.792], [9.903, 0.354, 8.663], [5.101, 6.091, 11.482], [5.652, 0.36, 5.466], [0.051, 3.935, 6.187], [4.191, 4.8, 11.888], [9.838, 3.474, 7.582], [5.099, 3.175, 9.954], [8.956, 8.503, 7.601], [1.747, 0.105, 10.031], [1.5, 7.84, 13.945], [6.128, 2.374, 9.001], [4.578, 7.365, 7.981], [5.369, 8.294, 5.713], [9.338, 4.465, 5.234], [4.045, 8.762, 12.906], [8.583, 6.984, 5.322], [2.973, 9.179, 6.454], [0.461, 2.217, 10.202], [1.333, 9.26, 6.411], [5.412, 1.902, 7.628], [3.028, 2.487, 11.339], [9.041, 8.372, 5.979], [8.973, 1.436, 18.028], [1.845, 1.586, 6.31], [6.91, 1.593, 14.57], [5.596, 4.886, 7.354], [4.451, 3.264, 11.438], [5.798, 9.924, 9.318], [3.397, 1.702, 5.9], [0.766, 8.493, 12.61], [3.217, 5.222, 8.093], [0.969, 8.95, 7.968], [6.674, 5.241, 5.093], [6.471, 8.208, 23.425], [2.073, 10.55, 16.502], [10.427, 6.47, 23.798], [6.8, 7.844, 18.697], [8.783, 4.736, 15.795], [1.761, 6.252, 13.885], [2.369, 9.966, 23.846], [5.174, 9.957, 23.795], [2.687, 4.71, 22.022], [10.468, 4.722, 21.835], [2.956, 8.56, 14.063], [4.026, 2.992, 20.213], [2.37, 6.46, 23.84], [7.943, 1.212, 22.034], [6.469, 1.209, 23.422], [7.615, 9.962, 23.852], [7.973, 3.277, 18.621], [10.474, 1.213, 21.838], [4.68, 0.522, 17.766], [10.419, 2.973, 23.789], [2.693, 1.211, 22.03], [5.378, 9.459, 13.524], [5.224, 8.203, 21.837], [7.946, 8.216, 22.041], [3.09, 9.907, 18.211], [1.959, 4.996, 17.68], [1.94, 8.181, 17.553], [5.217, 4.708, 21.829], [2.363, 2.965, 23.84], [3.502, 6.337, 16.079], [5.104, 1.222, 19.735], [9.399, 9.898, 20.236], [3.157, 6.674, 18.326], [10.476, 8.227, 21.846], [9.384, 4.742, 17.896], [7.94, 4.717, 22.029], [3.808, 6.46, 22.312], [7.61, 2.962, 23.84], [9.058, 6.466, 22.325], [1.22, 4.714, 23.418], [6.187, 9.46, 17.864], [5.223, 1.204, 21.834], [6.678, 10.573, 19.347], [5.172, 6.453, 23.79], [8.179, 6.592, 18.479], [7.716, 3.117, 16.573], [0.061, 8.238, 19.685], [8.371, 1.198, 16.098], [5.168, 2.961, 23.788], [8.812, 10.489, 13.622], [9.636, 7.988, 17.855], [1.225, 8.216, 23.428], [1.22, 1.214, 23.423], [0.969, 10.099, 18.796], [3.809, 9.961, 22.317], [7.615, 6.459, 23.85], [9.053, 2.966, 22.315], [9.31, 6.654, 20.14], [10.425, 9.974, 23.809], [3.804, 2.962, 22.311], [1.496, 6.749, 19.604], [9.537, 2.636, 14.897], [7.427, 9.744, 16.166], [8.911, 8.829, 14.936], [7.183, 5.026, 19.42], [6.465, 4.71, 23.417], [10.261, 1.131, 19.653], [9.062, 9.966, 22.329], [2.694, 8.213, 22.034], [5.227, 4.588, 19.774], [9.17, 2.887, 20.179], [4.391, 8.384, 17.95], [3.656, 10.277, 20.097], [8.648, 6.746, 14.869], [0.63, 4.579, 19.374], [9.359, 2.264, 12.978], [9.866, 10.373, 15.964], [0.175, 5.095, 15.589], [4.372, 7.419, 12.039], [0.471, 8.314, 15.117], [4.772, 5.27, 17.892], [1.124, 2.607, 19.157], [6.11, 3.123, 14.228], [7.174, 6.421, 13.701], [7.425, 4.442, 14.14], [0.793, 9.43, 16.793], [0.868, 2.22, 12.764], [6.126, 2.792, 18.932], [7.18, 5.734, 16.73], [5.753, 6.694, 14.637], [2.134, 4.913, 15.489], [4.014, 6.202, 20.099], [4.941, 3.953, 15.37], [6.974, 9.976, 12.397], [5.345, 5.552, 16.192], [10.438, 6.538, 11.304]]}, "run_times": ["melt and quench of 2 cells with the learned potential PET-MAD, 64 runs (168 atoms): 2,137 to 4,847 s each on 4 vCPUs (AMD EPYC, Intel Xeon).", "r²SCAN relaxation, 127 runs (168 atoms): 443 to 2,405 s each on 16 vCPUs (AMD EPYC, Intel Xeon).", "HSE06 single point, 4 runs (168 atoms): 873 to 1,854 s each on 16 vCPUs (AMD EPYC, Intel Xeon)."]}